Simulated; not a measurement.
{"formula": "La2RhSi", "space_group": "Amm2", "property": "plasma frequency and Fermi velocity", "method": {"name": "r²SCAN", "program": "The DFT code and BoltzTraP2 26.3.1", "known_error": "In our tests on 28 metals, its plasma frequencies missed the measured ones by 13% in the median and were mostly too high, most of all in the magnets Fe and FeSn, at 1.7 and 2.6 times the measured."}, "notes": ["BoltzTraP2 interpolated the bands from 347 irreducible k-points. The sums over the Fermi surface are at 300 K, without spin–orbit coupling. The plasma frequency is Drude's, unscreened. All electrons are taken to have one mean free path λ, which isn't calculated. Correlations that make electrons heavier are left out."], "values": {"plasma_frequency_eV": 2.92, "rms_fermi_velocity_1e5_m_per_s": 2.79, "resistivity_times_mean_free_path_1e-16_ohm_m2": 17.4, "lowest_plasma_frequency_eV": 2.1, "highest_plasma_frequency_eV": 3.31, "resistivity_times_mean_free_path_along_best_axis_1e-16_ohm_m2": 13.8, "resistivity_times_mean_free_path_along_worst_axis_1e-16_ohm_m2": 30.4}, "structure": {"cell": {"a": 4.297, "b": 4.497, "c": 10.39}, "sites": [["La", "2a", 0, 0, 0], ["La", "2b", 0.5, 0, 0.288], ["Rh", "2a", 0, 0, 0.7143], ["Si", "2b", 0.5, 0, 0.5886]], "relaxed_in": "r²SCAN", "starting_structure": "a calculated one from the Alexandria database"}, "ground_state": {"method": "r²SCAN", "program": "dft", "energy_above_hull_meV_per_atom": 49, "magnetic_order": "none"}, "notes_on_the_results": {"notes": ["The plasma frequency is 3.31 eV along b, 3.20 along a and 2.10 along c, with a root mean square of 2.92. On their own k-mesh, these sums have 1.05 states per eV and atom at the Fermi level.", "The resistivity times λ is 13.8 × 10⁻¹⁶ Ω m² along b, 14.9 along a and 30.4 along c, with a harmonic mean of 17.4."]}, "run_times": {"this_property": ["r²SCAN single point with band energies, 3 runs (4 atoms, 480 k-points): from 16 s (bands at 150 k-points) to 24 s (bands at 320 k-points) on 4 vCPUs (AMD EPYC), summing to 60 s.", "BoltzTraP2, band interpolation and Boltzmann transport, 2 runs (4 atoms, 4 bands): 4 s (150 irreducible k-points) and 4 s (347 irreducible k-points) on 4 vCPUs (AMD EPYC).", "Together these used 4.5 vCPU-minutes."]}}